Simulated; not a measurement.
{"formula": "Cs2CuCl5", "space_group": "I4mm", "property": "refractive index and optical absorption", "method": {"name": "r²SCAN+rVV10 by independent particles, moved to HSE06's gap, without excitons, local fields, phonons or spin–orbit coupling", "program": "dft"}, "notes": ["The onsets share the error of HSE06's gap. In our one test on a compound with trivalent Cu, Ag or Au, the mixed-valent AgO, HSE06's gap was a few tenths of an eV narrower than the measured one, though it often overstates other metals' gaps between d levels."], "caution": "Some of these results are doubtful; see the notes after them.", "values": {"refractive_index_at_long_wavelengths": 2.36, "electronic_permittivity": 5.57, "refractive_index_at_589_nm": 1.03, "refractive_index_at_589_nm_by_polarisation": {"across c": 1.16, "along c": 0.75}, "birefringence_at_long_wavelengths": 0.52, "birefringence_at_589_nm": 0.411, "abbe_number": null, "onset_of_direct_absorption_at_1_per_μm_eV": 1.34, "onset_above_band_gap_eV": 0.27, "onset_of_direct_absorption_at_10_per_μm_eV": 1.37, "direct_absorption_at_589_nm_per_μm": 38, "efficiency_of_an_ideal_solar_cell_0.5_μm_thick_by_direct_absorption_percent": 22.7}, "structure": {"cell": {"a": 7.074, "c": 9.936}, "sites": [["Cs", "4b", 0, 0.5, 0], ["Cu", "2a", 0, 0, 0.2249], ["Cl", "2a", 0, 0, 0.9645], ["Cl", "8c", 0.2195, 0.2195, 0.2527]], "relaxed_in": "r²SCAN+rVV10", "starting_structure": "a calculated one from the Alexandria database"}, "ground_state": {"method": "r²SCAN+rVV10", "program": "dft", "energy_above_hull_meV_per_atom": 36, "magnetic_order": "none"}, "notes_on_the_results": {"notes": ["The shift to HSE06's gap, of 0.76 eV, is probably set by d or f levels. It would then be false for the other transitions, and this spectrum far from the real one.", "Every transition is moved up by 0.76 eV, which makes the least direct gap 1.34 eV, as in HSE06. The band gap in HSE06 is 1.07 eV, and without phonons nothing is absorbed between the two.", "The transition across r²SCAN+rVV10's least direct gap, at Γ, is forbidden or nearly so: its Kane energy 2|p|²/m is under 0.01 eV. No transition at that point up to 3.0 eV higher has a mean Kane energy of 1 eV. But absorption is strong just above that gap, so the transition across the least direct gap doesn't describe the edge.", "Up to 8 eV, the mean ε₂, smoothed by 0.1 eV, has 6 peaks, of which the lowest in energy and the most prominent are 11 at 1.5 eV, 2.1 at 2.4 eV, 2.3 at 4.2 eV and 3.5 at 4.7 eV.", "Light of 589 nm lies above the direct gap, so the index there is the real part of a complex one, which we haven't tested and which can change fast with the wavelength. The mean index doesn't rise from 656 nm to 486, where it is 1.38 and 0.31, so it has no Abbe number.", "Sunlight (AM1.5G) offers 44.9 mA/cm² above the band gap of 1.07 eV, of which a film 500 nm thick on a mirror, with no reflection at its front, absorbs 32.1 by direct transitions. With only the radiative loss of a perfect absorber with that gap, a film's efficiency would be 22.7%. That is as uncertain as the absorption near the edge.", "The shift exceeds the gap that it corrects, so the strength of the absorption near the edge is uncertain.", "If this gap lies between the filled and the empty d levels of Cu, HSE06 may overstate it, since in pyrite it sets such levels over 1 eV farther apart than GW does (Zhang and Jiang, 2021, Front. Chem. 9, 747972). The onsets would then be too high, and the index too low.", "In hindsight, the test on AgO probably shows no error of HSE06's.", "The remaining notes are on the crystal's structure and ground state.", "In r²SCAN+rVV10, a gap as narrow as this crystal's is often half the real one, or less."], "on_the_method": {"known_error": "In our test on pyrite, in which so large a shift was set by d levels, this method put the edge of absorption over 1 eV too high."}}, "run_times": {"this_property": ["HSE06 single point with band energies (8 atoms, 75 k-points, bands at 4 k-points): 35 s on 16 vCPUs (Intel Xeon).", "r²SCAN+rVV10 single point with independent-particle optics (8 atoms, 5×5×5 k-mesh, 80 bands, k·p interpolation between the k-points): 63 s on 4 vCPUs (Intel Xeon).", "r²SCAN+rVV10 single point with independent-particle optics (8 atoms, 5×5×5 k-mesh, 1 k-point for the optics, 14 empty bands): 53 s on 4 vCPUs (Intel Xeon).", "Together these used 17 vCPU-minutes."]}}